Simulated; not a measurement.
{"material": "amorphous SiO₂/largely crystalline HfO₂ with an oxide layer of 50% Tb and 50% W", "family": "dipole layers between amorphous silica and largely crystalline hafnia", "design": {"dopant": "W", "codopant": "Tb", "share": 50}, "added_cations_1e14_per_cm2": {"Tb": 3.63, "W": 3.63}, "method": "Learned potentials made this structure. NEP89 quenched the two films, and PET-MAD relaxed them, and then, with every mass set to 25 u, melted the middle of the stack at 5000 K, held it at 3200 K for 4.5 ps, cooled it to 1400 K in 9 ps and then to 100 K, and relaxed it. r²SCAN in our DFT code at 500 eV (PAW, Γ point, dipole correction) then relaxed it for up to 12 steps, towards 0.12 eV/Å. Atoms tagged 0 stayed where the potentials put them, and those tagged 2 moved as one body. The undoped stacks' and crystalline oxides' values were calculated beforehand in our DFT code, with the same PAW files. A threshold shift is the vacuum step of a blank, which is the same stack with a layer of HfO₂, less this stack's. The learned potential is poor for open 4f shells, so it melted Y in place of Tb, and only the DFT relaxation tells the two apart. There Tb is trivalent, with its 4f electrons held in the core, so their levels are left out of the gap.", "check_against_measurements": "This method missed its check: for six elements, differences between mean shifts were 0.32 V off, where 0.25 was allowed and predicting no change gives 0.44. That supports a large change's direction, and not its size. The other quantities are unchecked. No measured shift was compared for Tb. No measured shift was compared for W.", "limits": "There is no silicon channel, gate metal or fixed charge, and the layer was put at the interface by hand. The potentials have no explicit long-range electrostatics. PET-MAD's energies favour large dipoles more than r²SCAN's do, so it probably exaggerates differences between layers. The slab's free faces can set its gap. The melt's height is fixed by an assumed volume for each oxide, which the added thickness mostly repeats.", "note": "This is one small glass. Its step scatters from glass to glass by 0.6 to 1.2 V, depending on the layer, so only the mean of many is a prediction. A state's shares are as our DFT code divides it among the atoms, and another division would give other shares.", "caution": "Some of these results are doubtful; see the notes after them.", "zero_of_the_shifts": "The blank only adds HfO₂ to HfO₂, which should shift nothing, yet its vacuum step lies 0.26 ± 0.05 V from that of the stack with no layer, for an unknown cause. So the zero of these shifts is unsure by about that much, and those from the blank were mostly more negative than the measured ones. This layer's mean shift is negative from the blank and positive from the stack with no layer, so the calculation doesn't show which way it moves a threshold.", "threshold_shift_of_all_cells_V": {"mean": -0.208, "standard_error": 0.063, "cells": 125, "mean_from_the_stack_with_no_layer": 0.048}, "r2SCAN": {"vacuum_step_hafnia_less_silica_eV": -0.7, "slab_gap_eV": 3.359, "highest_filled_state_shares": {"O": 0.94, "Si": 0.0, "Hf": 0.04, "Tb": 0.02, "W": 0.0}, "lowest_empty_state_shares": {"O": 0.41, "Si": 0.01, "Hf": 0.01, "Tb": 0.04, "W": 0.53}, "threshold_shift_V": -0.639, "largest_force_left_eV_per_angstrom": 0.115, "dopants": {"Tb": {"effective_coordination_number": 5.5, "oxygen_bond_angstrom": 2.272, "share_of_its_oxygens_on_Si": 0.3, "share_of_its_oxygens_on_Hf": 0.26}, "W": {"effective_coordination_number": 3.93, "oxygen_bond_angstrom": 1.785, "share_of_its_oxygens_on_Si": 0.19, "share_of_its_oxygens_on_Hf": 0.06}}, "Si_O_Si_bridges": 44, "oxygens_on_one_Si": 8, "O_O_bonds": 0}, "structure_from_the_learned_potentials": {"cell_angstrom": [10.5, 10.5, 30.0], "elements": "O Si O O O O Si O O O Si O O O Si O O Si O Si O Si O O O Si O Si Si O Si Si O O O O Si O O O O O Si O O O O O Si Si Si Si O O O O O O O O Si O O Si Si Si O O Si O Si O Hf O O O Hf Hf Hf O O O Hf Hf O O O Hf Hf O O Hf O O O O Hf O O Hf Hf Hf O O O O O O Hf O Hf O O O O O Hf O Hf Hf O Hf O Hf O O O O O O Hf O Hf O O O O O Hf Hf O O O O Tb O O O O O O Tb O Tb W O O O O O O W O W O Tb O O W O", "tags": "10101111011001011011101010001011110111000010000100101010010000010110110022222221112212211212111112211222112221112121212121212121221122121211121111111111111111111111111111", "positions_angstrom": [[6.718, 1.426, 14.149], [9.276, 6.598, 8.752], [1.155, 10.052, 9.907], [2.996, 5.014, 5.035], [7.487, 9.453, 17.775], [5.353, 7.534, 11.362], [6.481, 5.586, 13.504], [7.746, 5.432, 12.457], [1.563, 6.036, 6.766], [8.839, 6.225, 10.245], [0.124, 0.355, 10.879], [9.256, 2.443, 7.32], [2.486, 1.594, 8.76], [6.174, 9.808, 12.592], [8.118, 1.306, 7.209], [6.383, 2.185, 16.583], [3.084, 5.892, 11.228], [5.619, 5.34, 8.306], [3.196, 0.632, 11.097], [2.606, 0.252, 9.659], [8.541, 8.965, 15.168], [3.418, 9.474, 7.29], [3.026, 3.326, 11.615], [8.483, 7.932, 8.234], [4.804, 1.692, 12.654], [4.455, 5.193, 5.738], [5.246, 6.572, 5.376], [1.819, 4.564, 6.103], [6.222, 0.942, 12.627], [4.248, 5.209, 7.396], [3.294, 1.829, 12.15], [0.11, 3.241, 10.128], [0.712, 4.466, 11.022], [0.12, 10.371, 12.397], [0.328, 7.123, 8.699], [8.01, 8.043, 12.008], [6.4, 8.206, 12.436], [8.973, 2.962, 10.112], [0.644, 3.569, 8.607], [4.739, 2.2, 7.452], [10.146, 8.079, 6.325], [4.772, 8.794, 6.714], [8.74, 6.523, 11.822], [6.522, 4.073, 7.787], [7.016, 1.912, 6.175], [3.622, 9.763, 8.892], [6.17, 6.789, 7.834], [4.154, 1.056, 15.599], [5.922, 2.996, 6.696], [5.887, 7.631, 6.461], [8.082, 1.558, 10.075], [8.675, 8.676, 6.808], [3.532, 9.189, 14.0], [8.685, 10.321, 6.857], [9.136, 0.33, 10.236], [0.257, 4.085, 6.0], [2.465, 3.141, 6.624], [5.181, 5.196, 12.577], [2.119, 8.528, 7.143], [7.323, 1.287, 8.624], [10.026, 3.853, 7.453], [3.101, 0.407, 6.556], [5.366, 3.873, 5.436], [4.724, 6.01, 11.246], [0.922, 7.451, 7.205], [5.781, 1.129, 15.564], [7.085, 1.512, 11.374], [9.201, 5.213, 7.854], [2.142, 4.677, 11.771], [5.317, 5.34, 9.886], [3.167, 1.871, 7.304], [7.318, 8.254, 5.971], [9.777, 2.399, 23.435], [8.422, 9.403, 24.896], [3.172, 5.899, 24.905], [8.422, 5.898, 24.897], [9.79, 5.898, 23.428], [7.121, 4.146, 24.534], [9.79, 9.4, 23.426], [4.274, 5.928, 21.282], [4.175, 0.4, 19.168], [7.011, 9.393, 21.118], [1.875, 7.648, 24.535], [7.127, 7.649, 24.526], [4.464, 7.511, 16.043], [8.364, 0.663, 22.945], [5.972, 2.401, 24.963], [0.178, 2.429, 19.714], [8.103, 7.635, 20.856], [3.114, 4.141, 22.954], [9.502, 2.412, 21.325], [1.867, 0.651, 24.542], [0.674, 1.899, 10.83], [4.298, 9.421, 21.288], [1.274, 4.136, 19.158], [6.651, 7.607, 19.343], [5.619, 9.399, 19.649], [0.72, 2.399, 24.965], [5.643, 4.146, 23.15], [5.489, 2.315, 19.54], [2.901, 4.124, 20.444], [4.538, 5.899, 23.433], [0.394, 4.146, 23.152], [5.982, 5.904, 24.955], [1.459, 0.769, 19.106], [6.981, 2.412, 21.078], [3.126, 7.651, 22.951], [5.642, 0.653, 23.15], [4.526, 2.4, 23.442], [10.318, 9.346, 17.489], [2.883, 0.666, 20.773], [6.986, 5.9, 21.142], [5.983, 9.398, 24.956], [6.637, 0.678, 19.374], [5.653, 7.651, 23.139], [1.733, 2.428, 21.013], [7.12, 0.652, 24.534], [3.656, 2.861, 18.806], [4.537, 9.401, 23.434], [0.178, 9.385, 19.52], [3.163, 2.402, 24.923], [2.849, 7.637, 20.812], [8.364, 4.14, 22.946], [7.976, 4.148, 20.864], [0.73, 5.902, 24.959], [1.761, 9.398, 20.868], [3.171, 9.402, 24.907], [4.302, 2.377, 21.214], [0.394, 0.653, 23.151], [3.113, 0.663, 22.956], [5.475, 6.014, 19.676], [4.163, 7.869, 19.237], [1.869, 4.146, 24.541], [8.414, 2.401, 24.914], [1.738, 5.849, 21.017], [0.404, 7.65, 23.142], [9.502, 7.564, 19.409], [8.377, 7.651, 22.941], [8.092, 0.667, 20.856], [0.178, 5.84, 19.73], [9.528, 9.398, 21.247], [0.73, 9.396, 24.958], [1.301, 2.091, 15.953], [9.5, 5.863, 21.335], [9.975, 8.678, 13.578], [0.511, 10.178, 14.96], [2.221, 1.606, 13.359], [5.96, 9.974, 15.683], [2.948, 9.495, 16.86], [3.707, 5.399, 18.844], [6.744, 4.639, 14.735], [2.882, 1.302, 17.438], [6.312, 7.235, 13.753], [8.079, 3.064, 15.337], [8.783, 9.873, 16.698], [8.873, 1.133, 16.369], [6.321, 4.182, 19.343], [9.323, 4.144, 19.348], [1.771, 4.917, 13.359], [0.708, 7.382, 14.961], [9.801, 4.791, 15.2], [4.212, 9.222, 15.572], [1.852, 5.34, 16.182], [0.76, 1.338, 14.443], [9.786, 2.209, 13.984], [2.914, 6.937, 17.513], [1.468, 7.505, 19.102], [9.482, 0.701, 19.382], [0.804, 5.624, 14.791], [10.092, 6.675, 12.666]]}, "structure_after_r2SCAN": {"cell_angstrom": [10.5, 10.5, 30.0], "elements": "O Si O O O O Si O O O Si O O O Si O O Si O Si O Si O O O Si O Si Si O Si Si O O O O Si O O O O O Si O O O O O Si Si Si Si O O O O O O O O Si O O Si Si Si O O Si O Si O Hf O O O Hf Hf Hf O O O Hf Hf O O O Hf Hf O O Hf O O O O Hf O O Hf Hf Hf O O O O O O Hf O Hf O O O O O Hf O Hf Hf O Hf O Hf O O O O O O Hf O Hf O O O O O Hf Hf O O O O Tb O O O O O O Tb O Tb W O O O O O O W O W O Tb O O W O", "tags": "10101111011001011011101010001011110111000010000100101010010000010110110022222221112212211212111112211222112221112121212121212121221122121211121111111111111111111111111111", "positions_angstrom": [[6.811, 1.388, 14.126], [9.276, 6.598, 8.752], [1.172, 10.052, 9.901], [2.996, 5.014, 5.035], [7.705, 9.38, 17.731], [5.403, 7.518, 11.35], [6.516, 5.567, 13.502], [7.774, 5.398, 12.45], [1.563, 6.036, 6.766], [8.856, 6.199, 10.238], [0.136, 0.361, 10.858], [9.256, 2.443, 7.32], [2.486, 1.594, 8.76], [6.244, 9.788, 12.567], [8.118, 1.306, 7.209], [6.484, 2.121, 16.577], [3.119, 5.888, 11.224], [5.619, 5.34, 8.306], [3.24, 0.637, 11.08], [2.618, 0.256, 9.661], [8.669, 8.909, 15.122], [3.418, 9.474, 7.29], [3.091, 3.314, 11.579], [8.483, 7.932, 8.234], [4.864, 1.667, 12.65], [4.455, 5.193, 5.738], [5.246, 6.572, 5.376], [1.819, 4.564, 6.103], [6.283, 0.92, 12.618], [4.248, 5.209, 7.396], [3.359, 1.825, 12.138], [0.126, 3.242, 10.129], [0.761, 4.457, 11.007], [0.126, 10.383, 12.371], [0.328, 7.123, 8.699], [8.065, 8.004, 11.991], [6.463, 8.185, 12.416], [8.989, 2.968, 10.11], [0.644, 3.569, 8.607], [4.739, 2.2, 7.452], [10.146, 8.079, 6.325], [4.772, 8.794, 6.714], [8.777, 6.48, 11.819], [6.522, 4.073, 7.787], [7.016, 1.912, 6.175], [3.622, 9.763, 8.892], [6.17, 6.789, 7.834], [4.278, 0.99, 15.525], [5.922, 2.996, 6.696], [5.887, 7.631, 6.461], [8.103, 1.563, 10.062], [8.675, 8.676, 6.808], [3.647, 9.13, 13.946], [8.685, 10.321, 6.857], [9.165, 0.341, 10.18], [0.257, 4.085, 6.0], [2.465, 3.141, 6.624], [5.212, 5.187, 12.576], [2.119, 8.528, 7.143], [7.323, 1.287, 8.624], [10.026, 3.853, 7.453], [3.101, 0.407, 6.556], [5.366, 3.873, 5.436], [4.759, 6.003, 11.25], [0.922, 7.451, 7.205], [5.9, 1.067, 15.545], [7.127, 1.503, 11.363], [9.201, 5.213, 7.854], [2.193, 4.655, 11.751], [5.334, 5.326, 9.884], [3.167, 1.871, 7.304], [7.318, 8.254, 5.971], [9.91, 2.311, 23.337], [8.556, 9.314, 24.798], [3.305, 5.81, 24.808], [8.555, 5.81, 24.799], [9.923, 5.809, 23.33], [7.254, 4.058, 24.436], [9.923, 9.312, 23.329], [4.417, 5.836, 21.181], [4.325, 0.328, 19.078], [7.154, 9.304, 21.026], [2.008, 7.56, 24.437], [7.26, 7.561, 24.429], [4.618, 7.468, 15.981], [8.497, 0.574, 22.847], [6.106, 2.312, 24.865], [0.32, 2.344, 19.633], [8.248, 7.549, 20.754], [3.247, 4.053, 22.856], [9.63, 2.328, 21.224], [2.001, 0.562, 24.444], [0.693, 1.9, 10.817], [4.44, 9.336, 21.19], [1.417, 4.046, 19.07], [6.802, 7.525, 19.248], [5.766, 9.314, 19.565], [0.853, 2.311, 24.867], [5.776, 4.058, 23.052], [5.647, 2.226, 19.456], [3.044, 4.038, 20.355], [4.671, 5.811, 23.335], [0.527, 4.058, 23.054], [6.115, 5.816, 24.857], [1.609, 0.683, 19.035], [7.116, 2.327, 20.983], [3.259, 7.563, 22.853], [5.775, 0.565, 23.053], [4.659, 2.312, 23.344], [10.519, 9.281, 17.402], [3.031, 0.581, 20.687], [7.118, 5.817, 21.046], [6.116, 9.309, 24.859], [6.79, 0.587, 19.287], [5.786, 7.562, 23.041], [1.873, 2.34, 20.927], [7.254, 0.563, 24.436], [3.807, 2.789, 18.738], [4.67, 9.312, 23.337], [0.337, 9.295, 19.444], [3.297, 2.314, 24.825], [2.997, 7.546, 20.723], [8.498, 4.052, 22.848], [8.112, 4.065, 20.768], [0.864, 5.814, 24.861], [1.91, 9.311, 20.784], [3.304, 9.314, 24.809], [4.443, 2.293, 21.125], [0.527, 0.565, 23.054], [3.246, 0.574, 22.858], [5.629, 5.928, 19.578], [4.314, 7.784, 19.146], [2.002, 4.058, 24.444], [8.547, 2.312, 24.816], [1.873, 5.767, 20.925], [0.538, 7.561, 23.044], [9.652, 7.48, 19.311], [8.51, 7.563, 22.843], [8.237, 0.58, 20.758], [0.321, 5.75, 19.64], [9.666, 9.31, 21.15], [0.863, 9.308, 24.86], [1.374, 2.098, 15.921], [9.631, 5.77, 21.229], [10.1, 8.632, 13.547], [0.602, 10.176, 14.914], [2.279, 1.602, 13.334], [6.091, 9.924, 15.68], [3.067, 9.45, 16.784], [3.845, 5.324, 18.762], [6.771, 4.624, 14.737], [3.002, 1.267, 17.374], [6.367, 7.216, 13.731], [8.159, 3.058, 15.334], [8.973, 9.827, 16.643], [9.004, 1.095, 16.312], [6.476, 4.097, 19.241], [9.458, 4.053, 19.251], [1.833, 4.862, 13.343], [0.841, 7.319, 14.925], [9.86, 4.777, 15.208], [4.338, 9.173, 15.518], [1.939, 5.244, 16.162], [0.817, 1.35, 14.417], [9.853, 2.23, 13.941], [3.056, 6.86, 17.439], [1.616, 7.43, 19.029], [9.629, 0.609, 19.287], [0.889, 5.558, 14.788], [10.141, 6.604, 12.64]]}, "notes_on_the_results": {"known_limit": "Where our DFT code holds a lanthanide's 4f shell in the core, it uses pslibrary's PAW files with an added f projector. That projector was set by agreement with VASP, so a repeat in VASP isn't wholly independent. "}, "run_times": ["melt and quench of 2 cells with the learned potential PET-MAD, 64 runs (170 atoms): 2,822 to 5,839 s each on 4 vCPUs (AMD EPYC, Intel Xeon).", "r²SCAN relaxation in our DFT code, 128 runs (170 atoms): 163 to 1,241 s each on 16 vCPUs (AMD EPYC, Intel Xeon).", "HSE06 single point in our DFT code, 3 runs (170 atoms): 606 to 1,069 s each on 16 vCPUs (AMD EPYC, Intel Xeon)."]}